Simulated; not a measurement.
{"formula": "La3BeAlS7", "space_group": "P6_3", "property": "point defect", "of": {"defect": "Si on Al's site"}, "method": {"name": "HSE06 supercell at one k-point, with the atoms held where r²SCAN left them after a search in PBEsol, and corrected for its size", "program": "VASP 6.6.1, with our DFT code for the band gap and the permittivities, and pydefect 0.10.1 for the correction"}, "notes": ["Charges from +1 to −1 were calculated, in a supercell of 48 atoms whose images lie 10.2 Å apart. There, at one mean-value k-point, away from Γ, VASP relaxed eleven defect structures with PBEsol, and then, with r²SCAN, the best at each charge that the defect held. A relaxation stops, often at its first step in the second functional, once it is predicted to gain under 4 meV more in the first or 8 meV in the second, and that gain is counted. One that runs out of steps may have up to 50 meV left. The size correction (after Kumagai and Oba) uses a static permittivity of 16.6 to 19.7 by axis.", "Only the nearest neighbours are listed, so longer bonds may be left out.", "The remaining notes are on the crystal's structure and ground state.", "The gap in r²SCAN is typically 20 to 30% too narrow, by our tests."], "caution": "Some of these results are doubtful; see the notes after them.", "values": {"host_band_gap_eV": 3.01, "stable_charges": [1, -1], "further_charges_may_be_stable": true, "transition_levels": [{"charges": "+1/-1", "above_valence_band_eV": 1.78, "below_conduction_band_eV": 1.23}]}, "structure": {"cell": {"a": 10.198, "c": 5.989}, "sites": [["La", "6c", 0.1411, 0.3916, 0], ["Be", "2b", "1/3", "2/3", 0.4126], ["Al", "2a", 0, 0, 0.2956], ["S", "2b", "1/3", "2/3", 0.7633], ["S", "6c", 0.0785, 0.2153, 0.5527], ["S", "6c", 0.1125, 0.5925, 0.2845]], "relaxed_in": "r²SCAN", "starting_structure": "a calculated one from the Materials Project"}, "ground_state": {"method": "r²SCAN", "program": "our DFT code", "energy_above_hull_meV_per_atom": 66, "magnetic_order": "none"}, "notes_on_the_results": {"notes": ["VASP then ran HSE06 on three of the defect's structures and on the perfect cell, with the atoms held. Those are the states that were stable in r²SCAN or might become so, and the hybrid hasn't tested any other charge. The valence-band top is the perfect cell's highest level, moved by r²SCAN's step from its k-point to the true top, and the gap of 3.0 eV is HSE06's by our DFT code.", "As the Fermi level rises through the gap, the defect's charge goes from +1 to −1. (+1/−1) lies 1.78 eV above the valence-band top and 1.23 eV below the conduction-band bottom. It takes more than one electron at once, but there the charge 0 lies 0.06 eV higher, so near that a negative U isn't shown.", "Counting from the valence-band top, the study from r²SCAN's energies, in the same gap, has (+1/−1) at 1.74 eV.", "At a charge of +1, it has 6 S at 2.30 to 2.37 Å, where Al had 6 S at 2.41 to 2.46 Å. At a charge of −1, it has 6 S at 2.45 to 2.72 Å and 1 Al at 2.93 Å, where Al had 6 S at 2.41 to 2.46 Å and 1 Al at 2.99 Å.", "Much of the conduction-band bottom lies on La, whose 4f levels r²SCAN misplaces, so the defect's levels are less sure than usual.", "HSE06 often makes so wide a gap too narrow, by a few tenths of an eV or, in the widest, by over 2 eV, so levels may lie further from one edge or both than is given, and one just inside the true gap may be missed.", "The remaining notes are on the crystal's structure and ground state.", "The crystal lies 66 meV per atom above another structure of this formula, one from the Materials Project in space group P6_3 too but with its atoms arranged differently."], "on_the_method": {"known_error": "Twenty donors' levels were 0.13 eV from measured ones on average, but the eight deeper than 0.1 eV were 0.3 off and the worst 1.2."}}, "run_times": {"this_property": ["Our DFT code, r²SCAN single point (24 atoms, 36 k-points): 31 s on 4 vCPUs (Intel Xeon).", "Our DFT code, HSE06 single point with band energies (24 atoms, 36 k-points, bands at 2 k-points): 1.7 min on 32 vCPUs (AMD EPYC).", "Our DFT code, r²SCAN single point with band energies (24 atoms, 45 k-points, bands at 4 k-points): 39 s on 4 vCPUs (Intel Xeon).", "Our DFT code, r²SCAN DFPT Γ-point phonons, permittivity and Born charges with their ground state (24 atoms, 45 k-points, further k-points of its own for the field's response): 2.8 min on 16 vCPUs (Intel Xeon).", "pydefect, finite-size charge corrections, 12 runs: 2 to 3 s each on 4 vCPUs, summing to 25 s.", "Its runs, timed or not, include those on the perfect crystal, and the semilocal search for the defect's structures."]}}